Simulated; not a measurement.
{"property": "binding energies and charge levels of a defect pair", "host": "silicon", "formula": "Si", "space_group": "Fd-3m", "defect": "Al on a site of Si next to Au on a site of Si", "symbol": "Al_Si–Au_Si", "method": "The defects' values and the gaps are calculated by DFT, and not measured. The main ones are the hybrid HSE06's, with r²SCAN's beside them where those were obtained. The program is the DFT code (and for some runs version 0.2.0), a plane-wave PAW code, at 420 eV, with one mean-value k-point in each supercell. In every functional the cell is held at r²SCAN's lattice, and the host's sites and the distances between them are r²SCAN's. At each charge r²SCAN relaxed many starts in the small cell (sites, bonds made or broken, spins and random moves), and the best of those in the main cell. HSE06 then relaxed the best few at the charges that might be stable, with further starts where a carrier might settle on one atom. In the main cell the lowest states' energies add r²SCAN's change from that k-point to a 2×2×2 mesh. Charged cells have Kumagai and Oba's correction (Phys. Rev. B 89, 195205), by our own code, with the static permittivity. Band edges are the perfect crystal's in the same functional, a hybrid's from a coarse mesh plus r²SCAN's change to a fine one, and they aren't shifted to the measured gap. As a check of the size, r²SCAN's lowest structures were relaxed again in the large cell. There is no spin–orbit coupling, dispersion term or vibrational energy. Each run's spin is collinear and fixed. Open shells with no net spin were tried only on dangling bonds in a covalent crystal, or where some moments had turned over by themselves. Holes on separate anions were mostly tried only with parallel spins, so their net spin is undecided.", "known_error": "Against 60 measured levels of pairs, most of them in Si and none a deep one in an oxide, this method's HSE06 missed by 0.09 eV on average and by at most 0.42, so close levels or spins may be in the wrong order, and 14 of the 60 came out metastable or at or beyond a band's edge. Against 18 measured binding energies HSE06 missed by 0.21 eV on average and by at most 0.74, nearly always binding too strongly. Other functionals' values weren't checked against measurements. Levels in wide-gap oxides and nitrides are probably less sure, since they move with the share of exact exchange. The large cell moved about 95% of r²SCAN's levels and bindings by 0.09 eV or less, though it tends to move a layered host's further. Searching 61 defects again, with three times the random moves, found a lower state in HSE06 for 5 of them, by 0.2 to 0.5 eV, and at 7 of 183 stable charges.", "definitions": "The two parts are nearest neighbours of their kinds of site, and an interstitial lies beside its partner or on an atom beside it. A binding energy is the separate parts' energy less the pair's, so it's positive where they attract. At a fixed charge the parts share it in the cheapest way that their counted states allow, which may leave a hole (h⁺) or an electron (e⁻) to the crystal. At a given Fermi level each has its own stable charge, and electrons come and go at that level. A neutral defect is the lowest of its neutral state and its charged ones with their carriers given to the crystal, at the band's edge or self-trapped. Each charge has the lowest sites, shape and spin that were found for it, so a level may join states on unlike sites. Levels are thermodynamic. Stable charges, structures and unlabelled values are HSE06's. A level at or just beyond an edge is of a localised state, and may lie inside the real gap, above all where HSE06's is too narrow. Another functional's values are for the same charges, from its own valence band, and may lie outside its own gap. They're left out where no such state was obtained in it, or its lowest isn't counted. A state isn't counted if a carrier has over 30% of its weight spread on the far half of the atoms, so shallow, hydrogen-like levels are missing, and such a donor or acceptor shows as charged across the gap. Nor is one in which the host breaks down at an extreme charge, by joining its anions with more holes than the parts bring or by further atoms leaving their sites, though most that have a milder charge's shape do count, as do most pairs with v_O at +2. Such states weren't searched in full. A state's energy is its cell's less the perfect cell's, with its electrons exchanged at the valence band's top and no reservoir for its atoms. Its nearest atoms are in Å from its middle. An atom's moment is the spin in its share of the cell, which can be a neighbour's dangling bond's. A small v is a vacancy.", "notes_with_values_in_HSE06_unless_they_name_another_method": ["Some of these results are doubtful; see the notes after them."], "band_gap_eV": {"HSE06": 1.14, "r2SCAN": 0.77}, "binding_energies": {"at_fixed_charge": [{"reaction": "Al_Si(-1) + Au_Si(+1) + h⁺ → Al_Si–Au_Si(+1)", "binding_eV": {"HSE06": 1.32}}, {"reaction": "Al_Si(-1) + Au_Si(+1) → Al_Si–Au_Si(0)", "binding_eV": {"HSE06": 1.17, "r2SCAN": 1.03, "r2SCAN_in_the_large_cell": 1.01}}, {"reaction": "Al_Si(-1) + Au_Si(0) → Al_Si–Au_Si(-1)", "binding_eV": {"HSE06": 0.76, "r2SCAN": 0.69, "r2SCAN_in_the_large_cell": 0.71}}, {"reaction": "Al_Si(-1) + Au_Si(-1) → Al_Si–Au_Si(-2)", "binding_eV": {"HSE06": 0.46, "r2SCAN": 0.4, "r2SCAN_in_the_large_cell": 0.41}}], "by_fermi_level_in_HSE06": [{"fermi_level": "the valence band's top", "reaction": "Al_Si(-1) + Au_Si(+1) → Al_Si–Au_Si(+1) + e⁻", "binding_eV": {"HSE06": 1.32}}, {"fermi_level": "mid-gap", "reaction": "Al_Si(-1) + Au_Si(0) → Al_Si–Au_Si(0) + e⁻", "binding_eV": {"HSE06": 0.78}}, {"fermi_level": "the conduction band's bottom", "reaction": "Al_Si(-1) + Au_Si(-1) → Al_Si–Au_Si(-2)", "binding_eV": {"HSE06": 0.46}}], "between_neutral_defects_in_HSE06": {"binding_eV": {"HSE06": 1.35}, "with_their_carriers_in_the_crystal": ["Al_Si(-1)"]}}, "stable_charges_in_HSE06": [1, 0, -1, -2], "charge_transition_levels": [{"transition": "(+1/0)", "above_valence_band_eV": {"HSE06": 0.16, "r2SCAN": 0.06, "r2SCAN_in_the_large_cell": 0.08}, "below_conduction_band_in_HSE06_eV": 0.99}, {"transition": "(0/-1)", "above_valence_band_eV": {"HSE06": 0.59, "r2SCAN": 0.42, "r2SCAN_in_the_large_cell": 0.41}, "below_conduction_band_in_HSE06_eV": 0.55}, {"transition": "(-1/-2)", "above_valence_band_eV": {"HSE06": 0.99, "r2SCAN": 0.8, "r2SCAN_in_the_large_cell": 0.81}, "below_conduction_band_in_HSE06_eV": 0.16}], "parts_alone": {"Al_Si": {"stable_charges_in_HSE06": [-1], "charge_transition_levels": []}, "Au_Si": {"stable_charges_in_HSE06": [1, 0, -1], "charge_transition_levels": [{"transition": "(+1/0)", "above_valence_band_eV": {"HSE06": 0.19, "r2SCAN": 0.08, "r2SCAN_in_the_large_cell": 0.1}, "below_conduction_band_in_HSE06_eV": 0.96}, {"transition": "(0/-1)", "above_valence_band_eV": {"HSE06": 0.68, "r2SCAN": 0.52, "r2SCAN_in_the_large_cell": 0.51}, "below_conduction_band_in_HSE06_eV": 0.46}], "levels_at_or_just_beyond_an_edge_in_HSE06": [{"transition": "(+2/+1)", "above_valence_band_eV": {"HSE06": -0.08, "r2SCAN": -0.15, "r2SCAN_in_the_large_cell": -0.1}, "below_conduction_band_in_HSE06_eV": 1.23}, {"transition": "(-1/-2)", "above_valence_band_eV": {"HSE06": 1.18, "r2SCAN": 0.94, "r2SCAN_in_the_large_cell": 0.93}, "below_conduction_band_in_HSE06_eV": -0.04}]}}, "states": [{"method": "HSE06, with r²SCAN's change to the finer mesh in its energy", "charge": 2, "stable_for_fermi_levels_eV": null, "net_spin_μB": 0, "structure": "One Al lies on a 4-fold site of Si, with 3 Si at 2.43 to 2.44 Å and 1 Au at 2.56 Å. One Au lies on a 4-fold site of Si, with 3 Si at 2.47 Å and 1 Al at 2.56 Å. Those two atoms are 2.56 Å apart.", "energy_eV": {"HSE06": -12415.484}, "of_which_Kumagai_Oba_correction_eV": 0.42}, {"method": "HSE06, with r²SCAN's change to the finer mesh in its energy", "charge": 1, "stable_for_fermi_levels_eV": [0.0, 0.16], "net_spin_μB": 1, "structure": "One Au lies on a 4-fold site of Si, with 3 Si at 2.43 to 2.45 Å and 1 Al at 2.56 Å. One Al lies on a 4-fold site of Si, with 3 Si at 2.42 to 2.44 Å and 1 Au at 2.56 Å. Those two atoms are 2.56 Å apart. Its largest moments, in μB, are 0.25 on Si and 0.17 on Au.", "energy_eV": {"HSE06": -12415.615}, "of_which_Kumagai_Oba_correction_eV": 0.123, "nearest_atoms": ["Au 0.71 -0.76 0.75", "Al -0.71 0.76 -0.75", "Si 0.74 2.13 -2.13", "Si -0.86 -2.06 2.07", "Si -2.10 2.11 0.72", "Si -2.10 -0.72 -2.11", "Si 2.10 -2.00 -0.83", "Si 2.09 0.83 2.00"]}, {"method": "HSE06, with r²SCAN's change to the finer mesh in its energy", "charge": 0, "stable_for_fermi_levels_eV": [0.16, 0.59], "net_spin_μB": 2, "structure": "One Au lies on a 4-fold site of Si, with 3 Si at 2.42 Å and 1 Al at 2.56 Å. One Al lies on a 4-fold site of Si, with 3 Si at 2.43 Å and 1 Au at 2.56 Å. Those two atoms are 2.56 Å apart. Its largest moments, in μB, are 0.33 on Au, 0.27 on Si, 0.24 on Si and 0.24 on Si.", "energy_eV": {"HSE06": -12415.459}, "of_which_Kumagai_Oba_correction_eV": 0, "nearest_atoms": ["Au 0.74 -0.74 0.74", "Al -0.74 0.74 -0.74", "Si 2.00 0.88 2.02", "Si 2.00 -2.02 -0.88", "Si -0.88 -2.01 2.01", "Si 0.68 2.13 -2.13", "Si -2.13 -0.70 -2.13", "Si -2.13 2.12 0.70"], "next_state_found": {"method": "HSE06, with r²SCAN's change to the finer mesh in its energy", "higher_by_eV": {"HSE06": 0.02}, "net_spin_μB": 0, "structure": "One Au lies on a 4-fold site of Si, with 3 Si at 2.37 to 2.43 Å and 1 Al at 2.56 Å. One Al lies on a 4-fold site of Si, with 3 Si at 2.42 to 2.44 Å and 1 Au at 2.56 Å. Those two atoms are 2.56 Å apart."}}, {"method": "HSE06, with r²SCAN's change to the finer mesh in its energy", "charge": -1, "stable_for_fermi_levels_eV": [0.59, 0.99], "net_spin_μB": 1, "structure": "One Al lies on a 4-fold site of Si, with 3 Si at 2.42 to 2.44 Å and 1 Au at 2.53 Å. One Au lies on a 4-fold site of Si, with 3 Si at 2.37 to 2.40 Å and 1 Al at 2.53 Å. Those two atoms are 2.53 Å apart. Its largest moments, in μB, are 0.19 on Si, 0.18 on Si and 0.17 on Au.", "energy_eV": {"HSE06": -12414.867}, "of_which_Kumagai_Oba_correction_eV": 0.061, "nearest_atoms": ["Al 0.69 -0.75 0.75", "Au -0.69 0.75 -0.75", "Si 0.93 1.98 -1.96", "Si -2.02 -0.91 -1.86", "Si -2.02 1.87 0.91", "Si -0.68 -2.16 2.17", "Si 2.11 0.64 2.15", "Si 2.11 -2.15 -0.64"]}, {"method": "HSE06, with r²SCAN's change to the finer mesh in its energy", "charge": -2, "stable_for_fermi_levels_eV": [0.99, 1.14], "net_spin_μB": 0, "structure": "One Al lies on a 4-fold site of Si, with 3 Si at 2.43 to 2.44 Å and 1 Au at 2.49 Å. One Au lies 0.32 Å from a 4-fold site of Si, with 3 Si at 2.36 Å and 1 Al at 2.49 Å. Those two atoms are 2.49 Å apart.", "energy_eV": {"HSE06": -12413.881}, "of_which_Kumagai_Oba_correction_eV": 0.317, "nearest_atoms": ["Al -0.72 0.71 0.72", "Au 0.72 -0.71 -0.72", "Si -0.97 -1.87 -1.89", "Si 1.90 -1.87 0.97", "Si 1.91 0.96 -1.91", "Si -2.17 -0.60 2.17", "Si -2.16 2.16 -0.61", "Si 0.61 2.16 2.16"]}], "search": {"charges_tried": [-6, -5, -4, -3, -2, -1, 0, 1, 2, 3, 4], "r2SCAN_relaxations_in_the_small_cell": 429, "r2SCAN_relaxations_in_the_main_cell": 17, "HSE06_relaxations": 7}, "host_crystal": {"lattice": "relaxed in r²SCAN", "primitive_cell_Å": ["0.0000 2.7221 -2.7221", "-2.7221 -2.7221 0.0000", "0.0000 2.7221 2.7221"], "atoms_Å": ["Si -2.0415 0.6805 -2.0416", "Si -0.6805 2.0416 2.0416"], "static_permittivity_in_r2SCAN_xx_yy_zz": [11.7, 11.7, 11.7], "supercells": {"small": {"atoms": 64, "nearest_image_Å": 10.9}, "main": {"atoms": 216, "nearest_image_Å": 16.3, "matrix": [[-3, -6, -3], [-3, 0, 3], [-3, 0, -3]], "k_point": [0.23, -0.23, -0.25]}, "large": {"atoms": 512, "nearest_image_Å": 21.8}}}, "notes_on_the_results": {"notes_with_values_in_HSE06_unless_they_name_another_method": ["Al_Si–Au_Si(0) has another spin within 0.1 eV, so its spin is undecided.", "Au_Si(+1) has another spin within 0.1 eV, so its spin is undecided.", "Au_Si(0) has another spin within 0.1 eV, so its spin is undecided.", "Au_Si(-1) has another spin within 0.1 eV, so its spin is undecided."]}, "run_times": ["search of many r²SCAN relaxations, four at a time, in the small cell, 16 runs (64 atoms): 233 to 1,202 s each on 16 vCPUs (AMD EPYC).", "r²SCAN relaxation, in the main cell, 18 runs: 70 to 365 s each on 8 vCPUs (AMD EPYC, Intel Xeon).", "HSE06 band edges, in the primitive cell (2 atoms): 7 s on 32 vCPUs (AMD EPYC).", "r²SCAN band edges, in the primitive cell, 2 runs (2 atoms): 6 to 14 s each on 32 vCPUs (AMD EPYC).", "HSE06 relaxation, in the main cell, 8 runs: 7 to 145 s each on one H100.", "r²SCAN single point, in the main cell on 2×2×2 k-points, 13 runs: 87 to 293 s each on 16 vCPUs (AMD EPYC, Intel Xeon).", "r²SCAN single point, in the main cell, 6 runs: 65 to 134 s each on 8 vCPUs (AMD EPYC).", "r²SCAN relaxation, in the large cell: 113 s on 32 vCPUs (AMD EPYC).", "r²SCAN relaxation, in the large cell, 4 runs: 10 to 22 s each on one H100."]}